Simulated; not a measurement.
{"what": "Modifying a surface, as before an etch: added O, on bare Cu(111)", "coverage": "3 O atoms in the cell, which is 4.6 per nm², or 1/4 for each (1×1) cell of the unreconstructed face", "series": "The coverage changes, through 1, 3, 4, 6, 9, 12 and 18 in the cell.", "method": "Plane-wave PAW DFT in our DFT code, with a smooth cutoff centred on 570 eV, a shifted 4×4 mesh, a dipole correction, and Gaussian smearing of 0.2 eV, extrapolated to zero. Slabs and gases were relaxed in r²SCAN+rVV10. RPBE and rev-vdW-DF2 are single points on the r²SCAN+rVV10 structures and lattice, and of those only rev-vdW-DF2 has dispersion. The cell keeps the untreated lattice, so a modified layer can be strained. Energies have no zero-point, thermal or spin–orbit terms, and none is a barrier. Each slab's energy had a search for lower electronic states, spin-polarised ones included. Each gas is the lowest of a few shapes, in each functional's own lowest spin, which needn't be the measured ground state.", "starting_surface": "Cu₆₀, over 65.9 Å². The slab was cut from the bulk crystal, with 5 atomic layers. The lowest 2 are held at the bulk's places.", "search": "Basin hopping with short anneals, on the learned potentials PET-MAD-XS and PET-MAD-S (1.6), which have no spin, tried 7,293 structures, with the added atoms on the surface, in its bonds and beneath it. The lowest structures on like materials and with other added elements were also tried here, first on a learned potential. The surface's own atoms could move, but none was added or lost. A structure didn't count if a molecule had come off, if two like added atoms had bonded, if one lay among the held atoms, or if it stood over 6 Å above the starting top. DFT calculated 17 of them and relaxed 3, with PET-MAD-S choosing the optimiser's steps. DFT ranked them without spin, apart from the few that had a search for lower states, and then tried 3 of the others again with spin. The lowest in this cell needn't be the real surface's form, nor one that it can reach.", "known_errors": "This kind's check against measurements passed for structures, and missed for energies and levels. In r²SCAN+rVV10, 25 bond lengths of adatoms on metals, Si and Ge were off by a mean 1.3% (0.03 Å), and the commonest site was right in all 30 layers, though for I on Ni(100) the lowest structure was a rebuilt one, and not the measured overlayer. It overbound H, O, Cl and I on metals by a mean 12% of the bond to the free atom (0.41 eV in 14 cases, against a mark of 8%), and by 28% in the four with a halogen. On those 14, rev-vdW-DF2 erred by 12% and RPBE by 5%. They take the lowest calculated coverage, which can be below the measured one. In r²SCAN+rVV10, eight changes of a work function, ionisation energy or electron affinity were off by a mean 38% (0.51 eV, against a mark of 25%), and 11 of 12 measured signs were right. The largest error was 87% (2.6 eV), for O on diamond, where the search found a rebuilt layer that the real surface needn't have. Against nine measured enthalpies of reactions among main-group gases, the bare electronic energies were off by a mean 2% (0.16 eV) in r²SCAN+rVV10, 8% in RPBE, 5% in rev-vdW-DF2 and 2% in HSE06. Against four of tungsten's fluorides, which also lack spin–orbit coupling, r²SCAN+rVV10 overbound by a mean 7% (0.9 eV). Removal energies haven't been checked against measurements, and aren't etch rates. They can jump by several eV between coverages, with how well the hole heals. Of about 1,600 whose remaining atoms another calculation also reached, a fifth were over 10% lower with the rest in its lowest known form. RPBE's removal energies can be far below the others'. In one test each on Si, TiN and HfO₂, relaxing the slabs in RPBE at its own volume raised them by 1, 5 and 19% (up to 0.65 eV), which closed under a fifth of that difference. A second search, twice as hard and from another seed, ended over 0.05 eV a cell above or below the first in 3 of 78 plain overlayers, and in 33 of 76 rebuilt layers. Those 33 differed by a median 3% of the mean reaction energy (0.04 eV), and four by over 10%. On the same structures and one k-point, VASP differed from our DFT code by a mean 0.7% in both 173 reaction energies (0.01 eV) and 100 removal energies (0.03 eV).", "lowest_structure_in_r²SCAN+rVV10": "The added atoms lie on the surface, and break none of its back bonds.", "reaction_energies_eV (negative is downhill)": [{"reaction": "1/2 O₂(g) → O(surface)", "mean_from_the_starting_surface": {"r²SCAN+rVV10": -1.89, "RPBE": -1.18, "rev-vdW-DF2": -1.66}, "methods_on_its_sign": "they agree", "mean_from_1_to_3_in_the_cell": {"r²SCAN+rVV10": -1.9, "RPBE": -1.19, "rev-vdW-DF2": -1.67}}, {"reaction": "O(g) → O(surface)", "mean_from_the_starting_surface": {"r²SCAN+rVV10": -4.73, "RPBE": -4.07, "rev-vdW-DF2": -4.74}, "methods_on_its_sign": "they agree"}, {"reaction": "H₂O(g) → O(surface) + H₂(g)", "mean_from_the_starting_surface": {"r²SCAN+rVV10": 0.59, "RPBE": 1.18, "rev-vdW-DF2": 0.76}, "methods_on_its_sign": "they agree"}], "taking_off_an_atom": {"about": "The energy to take one atom of the surface into the gas, alone or with ligands from within 5 Å. PET-MAD-S ranked up to 12 unlike atoms that have enough within that reach, mostly with only their own and the nearest others, and DFT relaxed what the easiest of those left behind. That had no further search, so each value is an upper bound on its reaction's energy in this cell. A lone atom was taken from a modified site. Bonds and moves are net changes, since a like atom can drop into the hole. Only these products were tried.", "from_this_surface": [{"leaves_as": "Cu(g)", "its_unpaired_electrons_in_r²SCAN+rVV10": 1, "energy_eV": {"r²SCAN+rVV10": 5.24, "RPBE": 3.78, "rev-vdW-DF2": 4.49}, "methods_on_the_sign": "they agree", "bonds_cut": {"Cu–Cu": 9, "Cu–O": 1}, "atoms_tried": 1, "largest_move_of_the_rest_Å": 0.9, "with_the_rest_in_its_lowest_known_form": {"about": "Another calculation reached a lower structure of the remaining atoms, by taking CuO off the surface with added O (4 in the cell). Getting there from this one may take several hops, which weren't calculated.", "energy_eV": {"r²SCAN+rVV10": 5.07, "RPBE": 3.66, "rev-vdW-DF2": 4.36}}}, {"leaves_as": "CuO(g)", "its_unpaired_electrons_in_r²SCAN+rVV10": 1, "energy_eV": {"r²SCAN+rVV10": 5.91, "RPBE": 4.09, "rev-vdW-DF2": 5.16}, "methods_on_the_sign": "they agree", "bonds_cut": {"Cu–Cu": 9, "Cu–O": 3}, "its_ligands": "It had none of its 1 ligand, and took 1 from other atoms.", "atoms_tried": 2, "largest_move_of_the_rest_Å": 0.16}], "from_the_starting_surface": [{"leaves_as": "Cu(g)", "its_unpaired_electrons_in_r²SCAN+rVV10": 1, "energy_eV": {"r²SCAN+rVV10": 5.08, "RPBE": 3.77, "rev-vdW-DF2": 4.41}, "methods_on_the_sign": "they agree", "bonds_cut": {"Cu–Cu": 9}, "atoms_tried": 1, "largest_move_of_the_rest_Å": 0.04}]}, "the_modified_layer": {"about": "All in r²SCAN+rVV10, as means over each group. For the surface's own atoms, two numbers are the values before and after the modification. Bonds are judged by distance. A back bond joins two of the starting surface's atoms, other than H and terminal groups, and counts as broken once it's 25% longer or another atom has gone into it. ICOHP (more negative for a stronger covalent bond, and not a bond energy) and the bond order ICOBI come from our DFT code's own, still provisional projection, and compare only between bonds of the same elements. Bader's charges are left out where their basins are in doubt. Löwdin's depend on the projection, and show only trends.", "added_atoms": [{"atoms": "3 O, bonded to 3 Cu, in an fcc hollow", "height_over_those_Å": 1.09, "Bader_charge_e": -0.98, "Löwdin_charge_e": -0.99, "O–Cu": {"length_Å": 1.856, "ICOHP_eV": -2.58, "ICOBI": 0.31}}], "lowest_and_highest_added_atom_over_the_starting_top_Å": [1.15, 1.15], "mean_distance_to_the_nearest_like_added_atom_Å": {"O": 5.03}, "the_surface's_atoms": [{"atoms": "9 Cu, bonded to 1 O of the added atoms", "rise_Å": 0.06, "Bader_charge_e": [-0.03, 0.28], "change_of_Löwdin_charge_e": 0.29, "back_bonds_an_atom": {"before": 9.0, "kept": 9.0}, "kept_back_bonds": {"to": "Cu", "length_Å": [2.513, 2.53], "ICOHP_eV": [-0.86, -0.74], "ICOBI": [0.123, 0.108]}}], "broken_back_bonds_in_the_cell": 0}, "levels_eV": {"work_function_before_and_after": {"r²SCAN+rVV10": [4.95, 5.78], "RPBE": [4.66, 5.46], "rev-vdW-DF2": [5.06, 5.89]}, "its_change": {"r²SCAN+rVV10": 0.83, "RPBE": 0.8, "rev-vdW-DF2": 0.83}}, "other_structures": {"others_that_r²SCAN+rVV10_relaxed_to_within_0.01_to_0.2_eV_a_cell": 1, "some_with_other_sites_or_bonds (which needn't be the next lowest)": [{"r²SCAN+rVV10_energy_above_this_one_eV_a_cell": 0.16, "added_atoms": "3 O bonded to 3 Cu. Broken bonds of the surface's own: 42. New ones: 42."}, {"r²SCAN+rVV10_energy_above_this_one_eV_a_cell": 0.45, "added_atoms": "3 O bonded to 3 Cu. Broken bonds of the surface's own: 6."}]}, "structure": {"about": "Relaxed in r²SCAN+rVV10, in Cartesian Å, and without its 36 deepest atoms.", "cell": [[8.721, 0.0, 0.0], [-4.36, 7.553, 0.0], [0.0, 0.0, 28.0]], "added": ["O 2.17 3.77 11.34", "O -2.19 6.28 11.34", "O 6.53 1.25 11.34"], "others": ["Cu -0.68 6.29 10.26", "Cu 1.42 5.07 10.26", "Cu 3.68 3.77 10.26", "Cu 5.78 2.55 10.26", "Cu 1.42 0.04 10.26", "Cu -0.68 1.25 10.26", "Cu 1.42 7.50 10.26", "Cu 5.78 4.98 10.26", "Cu 1.42 2.46 10.26", "Cu -0.73 3.77 10.09", "Cu 3.63 6.29 10.09", "Cu 3.63 1.25 10.09", "Cu 0.72 6.29 8.22", "Cu 5.08 3.77 8.22", "Cu 0.72 1.25 8.22", "Cu 2.90 5.02 8.14", "Cu 7.26 2.50 8.14", "Cu -1.46 7.54 8.14", "Cu 0.73 3.77 8.13", "Cu 5.09 6.29 8.13", "Cu -1.46 5.03 8.13", "Cu 5.09 1.25 8.13", "Cu 2.90 2.52 8.13", "Cu 2.90 7.55 8.13"]}, "run_times": ["r²SCAN+rVV10 relaxation of the starting surface in our DFT code, with other functionals' single points (60 atoms): 831 s on 16 vCPUs (AMD EPYC).", "r²SCAN+rVV10 relaxations of a gas in our DFT code, with other functionals' single points, 6 runs (1 to 3 atoms): 29 to 800 s each on 8 vCPUs (AMD EPYC).", "relaxations with the treatment undone, on the learned potential PET-MAD-S (1.6): 35 s on 32 vCPUs (AMD EPYC).", "r²SCAN+rVV10 relaxations of the surfaces that products leave behind, in our DFT code, with other functionals' single points, 2 runs (59 to 62 atoms): 465 to 1,199 s each on 32 vCPUs (AMD EPYC).", "basin hopping on the learned potentials PET-MAD-XS and PET-MAD-S (1.6), 2 runs (63 atoms): 647 to 696 s each on 16 vCPUs (AMD EPYC).", "r²SCAN+rVV10 relaxations of a coverage's candidates in our DFT code, with other functionals' single points, 3 runs (63 atoms): 815 to 1,034 s each on 32 vCPUs (AMD EPYC, AMD EPYC 9755).", "relaxations with a learned potential, and not DFT, 2 runs (63 atoms): 1 s each on one shared H100."]}